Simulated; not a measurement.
{"formula": "Ge3N4", "space_group": "Fd-3m", "property": "the elastic constants, and the bulk, shear and Young's moduli", "method": {"name": "small strains, starting from the crystal as relaxed in r²SCAN+rVV10", "program": "our DFT code", "run_in": "r²SCAN+rVV10", "as_run": ["Our DFT code strained the relaxed crystal, in r²SCAN+rVV10."], "in_general": "The cell is strained slightly along each independent direction, its atoms are relaxed, and the elastic constants are read from the stresses, in the ground state's own method and magnetic order. The moduli are Hill's means for a dense polycrystal at 0 K. They say how a perfect crystal gives at first, and nothing of when it yields or breaks. Our DFT code, VASP or ABINIT gives the forces and stresses, and our own scripts fit the constants to them. Outside our DFT code they also relax the atoms, and they correct VASP's stress for its cutoff."}, "notes": ["Our DFT code strained the relaxed crystal, in r²SCAN+rVV10."], "structure": {"origin_choice": 2, "cell": {"a": 8.201}, "sites": [["Ge", "8a", 0.125, 0.125, 0.125], ["Ge", "16d", 0.5, 0.5, 0.5], ["N", "32e", 0.258, 0.258, 0.258]], "relaxed_in": "r²SCAN+rVV10", "starting_structure": "a calculated one from the Materials Project"}, "values": {"bulk_modulus_in_GPa": 252, "shear_modulus_in_GPa": 183, "Young's_modulus_in_GPa": 443}, "notes_on_the_results": {"notes": ["Elastic constants in GPa (atoms relaxed under strains of about 1%): C₁₁ = 410, C₁₂ = 173, C₄₄ = 245.", "A polycrystal, by Hill's mean: bulk modulus 252 GPa, shear modulus 183 GPa, Young's modulus 443 GPa, Poisson's ratio 0.21."]}, "run_times": {"this_calculation": ["Our DFT code, r²SCAN+rVV10 relaxation in a fixed cell for the elastic constants, 2 runs (14 atoms, 5×5×5 k-mesh): 11 s (4 steps) and 11 s (5 steps) on 16 vCPUs (AMD EPYC)."]}}